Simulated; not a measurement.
{"formula": "GaAl3N4", "space_group": "Cm", "property": "dielectric response", "method": {"name": "r²SCAN perturbation theory, at 0 K", "program": "dft", "known_error": "In our tests against measurements, in r²SCAN, electronic permittivities of main-group and closed-shell compounds were typically 4% too high (65 crystals), and static ones under 20 were 4% off (85, mostly measured at room temperature)."}, "notes": ["The indices and the reflectance, at normal incidence, hold well below the gap and above the vibrations, and the polarisability is by Clausius and Mossotti's relation. A single permittivity is a mean over directions, and the single index and the reflectance follow from the mean electronic permittivity. The principal indices are listed lowest first, and the birefringence is their spread.", "Tensors have x along a and y in the plane of a and b, and a Born tensor is that of the atom at its site's listed position, with a row for each direction of the field. An element's sites are numbered in the structure's order.", "The listed frequencies are harmonic, at Γ and transverse, with each degenerate set given once. Stability away from Γ wasn't calculated.", "The static permittivity is for a cell that keeps its shape, so it leaves out any part from a piezoelectric strain.", "The remaining notes are on the crystal's structure and ground state.", "The gap in r²SCAN is typically 20 to 30% too narrow, by our tests."], "caution": "Some of these results are doubtful; see the notes after them.", "values": {"static_permittivity": 8.55, "electronic_permittivity": 4.47, "ionic_permittivity": 4.08, "refractive_index": 2.11, "principal_refractive_indices": [2.101, 2.101, 2.142], "birefringence": 0.041, "reflectance_below_the_gap": 0.128, "electronic_polarisability_Å3_per_formula_unit": 10.9, "static_permittivity_tensor": [[9.1, 0, 0.51], [0, 8.14, 0], [0.51, 0, 8.43]], "electronic_permittivity_tensor": [[4.55, 0, 0.07], [0, 4.42, 0], [0.07, 0, 4.45]], "born_charges_e": [{"site": "Ga", "mean": 2.58, "tensor": [[2.62, 0, 0.01], [0, 2.62, 0], [0.04, 0, 2.49]]}, {"site": "Al1", "mean": 2.61, "tensor": [[2.66, 0, 0.14], [0, 2.51, 0], [0.16, 0, 2.65]]}, {"site": "Al2", "mean": 2.6, "tensor": [[2.61, 0, 0.03], [0, 2.51, 0], [0.01, 0, 2.69]]}, {"site": "Al3", "mean": 2.59, "tensor": [[2.74, 0, 0.05], [0, 2.54, 0], [0.04, 0, 2.5]]}, {"site": "N1", "mean": -2.59, "tensor": [[-2.73, 0, -0.11], [0, -2.48, 0], [-0.07, 0, -2.55]]}, {"site": "N2", "mean": -2.63, "tensor": [[-2.59, 0, -0.06], [0, -2.68, 0], [-0.07, 0, -2.63]]}, {"site": "N3", "mean": -2.56, "tensor": [[-2.59, 0, -0.05], [0, -2.53, 0], [-0.09, 0, -2.55]]}, {"site": "N4", "mean": -2.61, "tensor": [[-2.73, 0, -0.01], [0, -2.5, 0], [-0.01, 0, -2.6]]}], "infrared_active_frequencies_cm-1": [191, 204, 227, 269, 271, 303, 474, 490, 568, 594, 606, 634, 650, 653, 660, 665, 677, 680, 724, 730, 732], "permittivity_that_each_adds": [0.01, 0.01, 0.02, 0.01, 0.0, 0.0, 0.12, 0.11, 0.0, 0.34, 1.15, 0.32, 0.3, 0.17, 0.87, 0.13, 0.44, 0.04, 0.01, 0.01, 0.01], "other_optical_frequencies_cm-1": [], "highest_polar_longitudinal_frequency_cm-1": 883}, "structure": {"cell": {"a": 11.437, "b": 3.125, "c": 5.41, "beta": 118.23}, "sites": [["Ga", "2a", 0, 0, 0], ["Al", "2a", 0.2479, 0, 0.5825], ["Al", "2a", 0.4992, 0, 0.4999], ["Al", "2a", 0.7503, 0, 0.0836], ["N", "2a", 0.1937, 0, 0.1936], ["N", "2a", 0.4357, 0, 0.7633], ["N", "2a", 0.6886, 0, 0.6899], ["N", "2a", 0.9389, 0, 0.2791]], "relaxed_in": "r²SCAN", "starting_structure": "an ordered model of a disordered alloy, made by putting other elements into a structure from the Materials Project or the Crystallography Open Database and relaxing it with the learned potential PET-OMat"}, "ground_state": {"method": "r²SCAN", "program": "dft", "energy_above_hull_meV_per_atom": 5, "magnetic_order": "none"}, "notes_on_the_results": {"notes": ["The k-mesh may be coarse for the vibrations. It wasn't refined further, since a small error in their forces would change the static permittivity by under 4%.", "Of the 4.08 that the ions add to the mean permittivity, 1.15 comes from the vibration at 606 cm⁻¹ (kinetic energy 62% N and 37% Al), 0.87 from that at 660 cm⁻¹ (66% N and 34% Al) and 0.44 from that at 677 cm⁻¹ (71% N and 29% Al). The lowest vibration that adds 0.1 or more is at 474 cm⁻¹ (47% Al, 29% N and 25% Ga), and adds 0.12. The polar vibrations' mean frequency, weighted by what each adds and taken over inverse squares, is 622 cm⁻¹. That leaves out those under 474 cm⁻¹, which together add only 0.05.", "The lowest optical vibration's kinetic energy is 51% Ga, 31% Al and 18% N, and the highest one's 98% N."]}, "run_times": {"this_property": ["r²SCAN DFPT Γ-point phonons, permittivity and Born charges with their ground state (8 atoms, 120 k-points, further k-points of its own for the field's response): 43 s on 4 vCPUs (Intel Xeon Platinum 8488C)."]}}